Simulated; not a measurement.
{"material": "monolayer GaSe on TiSe₂", "family": "contacts to monolayer semiconductors", "design": {"channel": "GaSe", "contact": "TiSe2", "face": null}, "system": "monolayer GaSe on TiSe₂", "channel": "GaSe", "contact": "TiSe₂", "contact_structure": "1T", "contact_face": "(0001)", "method": "One unstrained sheet on a slab of the contact, relaxed in r²SCAN+rVV10 by our DFT code, with 0.1 eV of Gaussian smearing, from a structure that the learned potential PET-MAD had chosen and relaxed. The free sheet's HSE06 band edges, with spin–orbit shifts from r²SCAN in VASP, are placed by the electrostatic potential at the sheet's innermost atoms. The values are the cells' weighted mean.", "check_against_measurements": {"summary": "Against published spectra of 18 monolayers on clean conductors (such as those of Bruix et al.), hole barriers were 0.20 eV off (root mean square, and 0.64 at worst), and the change from one channel to another 0.13 eV off, while three monolayer transistors' electron barriers (Xing et al. and Liu et al.) were 0.16 to 0.63 eV under the calculated ones. The change from one contact to another is much less sure: in those spectra it was 0.23 eV off, no better than predicting no change (0.20), and in devices, mostly of thicker flakes that were calculated as one sheet, it was 0.34 eV off against 0.42, a gain that rests on one laboratory's series, with only 5 of 14 large calculated changes measured at half their size or more. One more measured contact gave no result, as its relaxation didn't settle. A later comparison, with one spectrum each of MoSSe, WSSe, PtTe₂, phosphorene, arsenene and PbI₂ (such as that of Sakano et al.), was worse: their hole barriers were 0.38 eV off (0.73 for phosphorene), and a change of channel 0.41 eV, against 0.73 for predicting none. Beyond those, only the dichalcogenides of Mo and W, PtSe₂, InSe and GaSe were compared. The other properties, the metallic compounds and most of the other contacts weren't.", "properties": {"electron barrier": {"bar": "missed, with an error of 0.23 eV in a change of contact in spectra, against 0.20 for predicting no change, though it met the bar in devices and, over all the spectra, for a change of channel", "least_change_taken_as_resolved": "0.45 eV"}, "hole barrier": {"bar": "missed, with an error of 0.23 eV in a change of contact in spectra, against 0.20 for predicting no change, though it met the bar in devices and, over all the spectra, for a change of channel", "least_change_taken_as_resolved": "0.45 eV"}}, "failed": {"a barrier's change between two contacts, against spectra": "an error in a change of 0.23 eV, against a bar of 0.40 and 0.20 for predicting no change, though it beat that against devices"}}, "limits": "This is an ideal, clean and static contact to an undoped sheet, unlike a metal that is evaporated straight onto one. The free sheet's edges are moved rigidly, which leaves out the contact's screening of the gap and the mixing of their states. Barriers read from transistors can be far lower. Only pure Fe, Co and Ni have spin, and no charge density wave is looked for, though a contact's free top layer can relax into one. The sheet can shift one thin slab's work function by up to about 0.3 eV.", "definitions": "The electron barrier is the sheet's conduction edge less the Fermi level, and the hole barrier the Fermi level less its valence edge. The spacing is between the two facing planes of atoms. The work of separation parts the two without letting either relax.", "free_sheet": {"structure": "GaSe type", "lattice_A": [3.75, 3.75], "ionisation_energy_eV": 6.312, "electron_affinity_eV": 3.324}, "values": {"electron_barrier_eV": 2.005, "hole_barrier_eV": 0.983, "work_function_of_slab_underside_eV": 5.514, "vacuum_level_change_on_adding_sheet_eV": -0.181, "rigid_work_of_separation_J_per_m2": 0.236, "spacing_between_outer_planes_A": 3.468}, "cells": [{"contact_thickness": "2 layers", "contact_strains": [0.0166, 0.0166], "area_A2": 146.16, "weight": 0.637, "values": {"electron_barrier_eV": 2.055, "hole_barrier_eV": 0.933, "work_function_of_slab_underside_eV": 5.57, "vacuum_level_change_on_adding_sheet_eV": -0.187, "rigid_work_of_separation_J_per_m2": 0.233, "spacing_between_outer_planes_A": 3.459}, "largest_force_eV_per_A": 0.011, "structure_from_learned_potential": {"cell_A": [[-0.0, 12.991, 0.0], [-11.251, -6.496, 0.0], [0.0, 0.0, 31.281]], "symbols": ["Ga", "Ga", "Se", "Se", "Ga", "Ga", "Se", "Se", "Ga", "Ga", "Se", "Se", "Ga", "Ga", "Se", "Se", "Ga", "Ga", "Se", "Se", "Ga", "Ga", "Se", "Se", "Ga", "Ga", "Se", "Se", "Ga", "Ga", "Se", "Se", "Ga", "Ga", "Se", "Se", "Ga", "Ga", "Se", "Se", "Ga", "Ga", "Se", "Se", "Ga", "Ga", "Se", "Se", "Se", "Se", "Se", "Se", "Se", "Se", "Se", "Se", "Se", "Se", "Se", "Se", "Se", "Ti", "Ti", "Ti", "Ti", "Ti", "Ti", "Ti", "Ti", "Ti", "Ti", "Ti", "Ti", "Ti", "Se", "Se", "Se", "Se", "Se", "Se", "Se", "Se", "Se", "Se", "Se", "Se", "Se", "Se", "Se", "Se", "Se", "Se", "Se", "Se", "Se", "Se", "Se", "Se", "Se", "Se", "Ti", "Ti", "Ti", "Ti", "Ti", "Ti", "Ti", "Ti", "Ti", "Ti", "Ti", "Ti", "Ti", "Se", "Se", "Se", "Se", "Se", "Se", "Se", "Se", "Se", "Se", "Se", "Se", "Se"], "positions_A": [[-11.347, 5.084, 23.112], [-11.34, 5.092, 20.672], [-11.351, 7.254, 24.276], [-11.358, 7.263, 19.526], [-7.602, 5.086, 23.102], [-7.602, 5.091, 20.655], [-7.604, 7.248, 24.281], [-7.602, 7.252, 19.488], [-9.473, 8.332, 23.102], [-9.468, 8.341, 20.657], [-9.482, 10.499, 24.27], [-9.48, 10.497, 19.486], [-11.355, 11.579, 23.092], [-11.355, 11.579, 20.642], [-11.35, 13.742, 24.269], [-11.349, 13.746, 19.487], [-5.73, 8.322, 23.104], [-5.726, 8.316, 20.657], [-5.735, 10.491, 24.275], [-5.718, 10.481, 19.512], [-7.606, 11.575, 23.097], [-7.605, 11.573, 20.65], [-7.608, 13.74, 24.272], [-7.606, 13.736, 19.493], [-9.478, 14.827, 23.095], [-9.479, 14.829, 20.647], [-9.472, 16.989, 24.276], [-9.474, 17.004, 19.5], [-1.979, 8.324, 23.102], [-1.973, 8.316, 20.658], [-1.974, 10.492, 24.276], [-1.964, 10.497, 19.534], [-3.856, 11.572, 23.116], [-3.854, 11.564, 20.678], [-3.858, 13.745, 24.275], [-3.864, 13.736, 19.542], [-5.737, 14.83, 23.107], [-5.749, 14.83, 20.664], [-5.73, 16.994, 24.281], [-5.738, 16.988, 19.494], [-1.981, 14.832, 23.112], [-1.986, 14.837, 20.672], [-1.978, 17.001, 24.273], [-1.993, 16.993, 19.502], [-3.86, 18.076, 23.103], [-3.866, 18.072, 20.656], [-3.853, 20.239, 24.279], [-3.848, 20.233, 19.494], [0.001, -0.009, 16.06], [-0.85, 3.496, 16.078], [-3.447, 1.012, 16.049], [-6.059, -1.473, 16.071], [-8.653, -3.993, 16.091], [-1.736, 7.005, 16.09], [-4.313, 4.508, 16.092], [-6.912, 2.014, 16.084], [-9.518, -0.489, 16.094], [-2.61, 10.506, 16.053], [-5.199, 8.012, 16.093], [-7.788, 5.497, 16.099], [-10.394, 2.998, 16.082], [-1.431, 1.486, 14.561], [-2.3, 4.981, 14.587], [-4.901, 2.494, 14.574], [-7.504, -0.004, 14.58], [-10.088, -2.51, 14.584], [-3.178, 8.477, 14.578], [-5.768, 5.985, 14.597], [-8.368, 3.485, 14.59], [-10.964, 0.982, 14.586], [-4.042, -1.005, 14.557], [-6.636, -3.506, 14.586], [-9.224, 6.979, 14.585], [-0.58, 10.973, 14.565], [-2.014, -0.496, 13.064], [-2.877, 3.014, 13.076], [-5.487, 0.518, 13.072], [-8.076, -1.989, 13.083], [-10.656, -4.491, 13.078], [-3.753, 6.497, 13.088], [-6.346, 4.012, 13.088], [-8.946, 1.509, 13.085], [-0.283, 5.501, 13.085], [-4.625, 9.994, 13.076], [-7.206, 7.498, 13.09], [-9.799, 4.997, 13.081], [-1.157, 8.987, 13.077], [0.0, 0.0, 10.002], [-0.865, 3.498, 10.002], [-3.462, 0.999, 10.002], [-6.058, -1.499, 10.002], [-8.654, -3.997, 10.002], [-1.731, 6.995, 10.002], [-4.327, 4.497, 10.002], [-6.924, 1.999, 10.002], [-9.52, -0.5, 10.002], [-2.596, 10.493, 10.002], [-5.193, 7.995, 10.002], [-7.789, 5.496, 10.002], [-10.385, 2.998, 10.002], [-1.442, 1.499, 8.499], [-2.308, 4.997, 8.499], [-4.904, 2.498, 8.499], [-7.5, 0.0, 8.499], [-10.097, -2.498, 8.499], [-3.173, 8.494, 8.499], [-5.77, 5.996, 8.499], [-8.366, 3.498, 8.499], [-10.962, 0.999, 8.499], [-4.039, -0.999, 8.499], [-6.635, -3.498, 8.499], [-9.231, 6.995, 8.499], [-0.577, 10.993, 8.499], [-2.019, -0.5, 7.0], [-2.885, 2.998, 7.0], [-5.481, 0.5, 7.0], [-8.077, -1.999, 7.0], [-10.674, -4.497, 7.0], [-3.75, 6.496, 7.0], [-6.347, 3.997, 7.0], [-8.943, 1.499, 7.0], [-0.288, 5.496, 7.0], [-4.616, 9.993, 7.0], [-7.212, 7.495, 7.0], [-9.808, 4.997, 7.0], [-1.154, 8.994, 7.0]]}, "structure_after_dft": {"cell_A": [[-0.0, 12.991, 0.0], [-11.251, -6.496, 0.0], [0.0, 0.0, 31.281]], "symbols": ["Ga", "Ga", "Se", "Se", "Ga", "Ga", "Se", "Se", "Ga", "Ga", "Se", "Se", "Ga", "Ga", "Se", "Se", "Ga", "Ga", "Se", "Se", "Ga", "Ga", "Se", "Se", "Ga", "Ga", "Se", "Se", "Ga", "Ga", "Se", "Se", "Ga", "Ga", "Se", "Se", "Ga", "Ga", "Se", "Se", "Ga", "Ga", "Se", "Se", "Ga", "Ga", "Se", "Se", "Se", "Se", "Se", "Se", "Se", "Se", "Se", "Se", "Se", "Se", "Se", "Se", "Se", "Ti", "Ti", "Ti", "Ti", "Ti", "Ti", "Ti", "Ti", "Ti", "Ti", "Ti", "Ti", "Ti", "Se", "Se", "Se", "Se", "Se", "Se", "Se", "Se", "Se", "Se", "Se", "Se", "Se", "Se", "Se", "Se", "Se", "Se", "Se", "Se", "Se", "Se", "Se", "Se", "Se", "Se", "Ti", "Ti", "Ti", "Ti", "Ti", "Ti", "Ti", "Ti", "Ti", "Ti", "Ti", "Ti", "Ti", "Se", "Se", "Se", "Se", "Se", "Se", "Se", "Se", "Se", "Se", "Se", "Se", "Se"], "positions_A": [[-11.348, 5.085, 23.117], [-11.343, 5.089, 20.687], [-11.35, 7.253, 24.269], [-11.359, 7.26, 19.534], [-7.603, 5.086, 23.104], [-7.603, 5.09, 20.669], [-7.604, 7.248, 24.27], [-7.601, 7.251, 19.5], [-9.474, 8.333, 23.104], [-9.47, 8.339, 20.671], [-9.483, 10.499, 24.26], [-9.482, 10.495, 19.496], [-11.356, 11.579, 23.093], [-11.356, 11.58, 20.657], [-11.35, 13.742, 24.258], [-11.351, 13.747, 19.495], [-5.728, 8.324, 23.106], [-5.725, 8.318, 20.672], [-5.736, 10.489, 24.268], [-5.719, 10.483, 19.521], [-7.605, 11.574, 23.099], [-7.606, 11.572, 20.664], [-7.61, 13.739, 24.261], [-7.605, 13.735, 19.504], [-9.478, 14.828, 23.095], [-9.479, 14.828, 20.66], [-9.472, 16.988, 24.266], [-9.476, 17.003, 19.509], [-1.977, 8.325, 23.105], [-1.973, 8.319, 20.672], [-1.974, 10.49, 24.27], [-1.968, 10.499, 19.54], [-3.855, 11.573, 23.122], [-3.855, 11.568, 20.694], [-3.859, 13.745, 24.271], [-3.861, 13.735, 19.546], [-5.736, 14.828, 23.11], [-5.745, 14.828, 20.678], [-5.732, 16.993, 24.27], [-5.739, 16.987, 19.504], [-1.982, 14.83, 23.118], [-1.985, 14.835, 20.689], [-1.979, 17.0, 24.265], [-1.993, 16.99, 19.512], [-3.86, 18.074, 23.104], [-3.865, 18.072, 20.67], [-3.852, 20.237, 24.268], [-3.849, 20.233, 19.504], [-0.004, -0.014, 16.034], [-0.854, 3.487, 16.051], [-3.45, 1.003, 16.022], [-6.056, -1.48, 16.045], [-8.652, -4.0, 16.067], [-1.737, 6.996, 16.064], [-4.315, 4.498, 16.067], [-6.915, 2.008, 16.06], [-9.518, -0.496, 16.068], [-2.609, 10.5, 16.027], [-5.199, 8.005, 16.07], [-7.791, 5.492, 16.076], [-10.398, 2.994, 16.056], [-1.43, 1.496, 14.536], [-2.298, 4.993, 14.561], [-4.897, 2.506, 14.552], [-7.497, 0.01, 14.555], [-10.085, -2.498, 14.56], [-3.175, 8.489, 14.556], [-5.765, 5.997, 14.579], [-8.364, 3.499, 14.567], [-10.96, 0.995, 14.561], [-4.038, -0.995, 14.531], [-6.632, -3.493, 14.563], [-9.223, 6.992, 14.563], [-0.577, 10.984, 14.539], [-2.017, -0.501, 13.037], [-2.881, 3.009, 13.052], [-5.49, 0.513, 13.048], [-8.078, -1.995, 13.063], [-10.658, -4.496, 13.055], [-3.757, 6.492, 13.067], [-6.348, 4.008, 13.068], [-8.947, 1.504, 13.064], [-0.286, 5.496, 13.064], [-4.626, 9.988, 13.052], [-7.208, 7.492, 13.07], [-9.8, 4.993, 13.058], [-1.159, 8.982, 13.054], [0.0, 0.0, 10.015], [-0.865, 3.498, 10.015], [-3.462, 0.999, 10.015], [-6.058, -1.499, 10.015], [-8.654, -3.997, 10.015], [-1.731, 6.995, 10.015], [-4.327, 4.497, 10.015], [-6.924, 1.999, 10.015], [-9.52, -0.5, 10.015], [-2.596, 10.493, 10.015], [-5.193, 7.995, 10.015], [-7.789, 5.496, 10.015], [-10.385, 2.998, 10.015], [-1.442, 1.499, 8.52], [-2.308, 4.997, 8.52], [-4.904, 2.498, 8.52], [-7.5, 0.0, 8.52], [-10.097, -2.498, 8.52], [-3.173, 8.494, 8.52], [-5.77, 5.996, 8.52], [-8.366, 3.498, 8.52], [-10.962, 0.999, 8.52], [-4.039, -0.999, 8.52], [-6.635, -3.498, 8.52], [-9.231, 6.995, 8.52], [-0.577, 10.993, 8.52], [-2.019, -0.5, 7.018], [-2.885, 2.998, 7.018], [-5.481, 0.5, 7.018], [-8.077, -1.999, 7.018], [-10.674, -4.497, 7.018], [-3.75, 6.496, 7.018], [-6.347, 3.997, 7.018], [-8.943, 1.499, 7.018], [-0.288, 5.496, 7.018], [-4.616, 9.993, 7.018], [-7.212, 7.495, 7.018], [-9.808, 4.997, 7.018], [-1.154, 8.994, 7.018]]}}, {"contact_thickness": "2 layers", "contact_strains": [-0.0291, -0.0291], "area_A2": 194.88, "weight": 0.363, "values": {"electron_barrier_eV": 1.919, "hole_barrier_eV": 1.069, "work_function_of_slab_underside_eV": 5.417, "vacuum_level_change_on_adding_sheet_eV": -0.17, "rigid_work_of_separation_J_per_m2": 0.242, "spacing_between_outer_planes_A": 3.482}, "largest_force_eV_per_A": 0.018, "structure_from_learned_potential": {"cell_A": [[15.001, 0.0, 0.0], [-7.5, 12.991, 0.0], [0.0, 0.0, 31.656]], "symbols": ["Ga", "Ga", "Se", "Se", "Ga", "Ga", "Se", "Se", "Ga", "Ga", "Se", "Se", "Ga", "Ga", "Se", "Se", "Ga", "Ga", "Se", "Se", "Ga", "Ga", "Se", "Se", "Ga", "Ga", "Se", "Se", "Ga", "Ga", "Se", "Se", "Ga", "Ga", "Se", "Se", "Ga", "Ga", "Se", "Se", "Ga", "Ga", "Se", "Se", "Ga", "Ga", "Se", "Se", "Ga", "Ga", "Se", "Se", "Ga", "Ga", "Se", "Se", "Ga", "Ga", "Se", "Se", "Ga", "Ga", "Se", "Se", "Se", "Se", "Se", "Se", "Se", "Se", "Se", "Se", "Se", "Se", "Se", "Se", "Se", "Se", "Se", "Se", "Se", "Se", "Se", "Ti", "Ti", "Ti", "Ti", "Ti", "Ti", "Ti", "Ti", "Ti", "Ti", "Ti", "Ti", "Ti", "Ti", "Ti", "Ti", "Ti", "Ti", "Ti", "Se", "Se", "Se", "Se", "Se", "Se", "Se", "Se", "Se", "Se", "Se", "Se", "Se", "Se", "Se", "Se", "Se", "Se", "Se", "Se", "Se", "Se", "Se", "Se", "Se", "Se", "Se", "Se", "Se", "Se", "Se", "Se", "Se", "Se", "Se", "Se", "Se", "Se", "Ti", "Ti", "Ti", "Ti", "Ti", "Ti", "Ti", "Ti", "Ti", "Ti", "Ti", "Ti", "Ti", "Ti", "Ti", "Ti", "Ti", "Ti", "Ti", "Se", "Se", "Se", "Se", "Se", "Se", "Se", "Se", "Se", "Se", "Se", "Se", "Se", "Se", "Se", "Se", "Se", "Se", "Se"], "positions_A": [[5.162, 8.379, 23.472], [5.162, 8.373, 21.027], [5.163, 10.555, 24.627], [5.17, 10.548, 19.894], [3.282, 11.639, 23.463], [3.279, 11.638, 21.018], [3.289, 13.802, 24.641], [3.285, 13.803, 19.866], [1.414, 14.887, 23.471], [1.415, 14.889, 21.027], [1.413, 17.051, 24.646], [1.416, 17.054, 19.861], [-0.454, 18.138, 23.466], [-0.452, 18.142, 21.021], [-0.459, 20.3, 24.645], [-0.465, 20.301, 19.85], [8.909, 8.391, 23.463], [8.906, 8.392, 21.014], [8.914, 10.552, 24.645], [8.921, 10.562, 19.862], [7.045, 11.638, 23.468], [7.049, 11.641, 21.027], [7.042, 13.806, 24.635], [7.033, 13.812, 19.875], [5.161, 14.889, 23.471], [5.158, 14.89, 21.027], [5.166, 17.053, 24.646], [5.163, 17.049, 19.859], [3.289, 18.128, 23.472], [3.289, 18.125, 21.029], [3.285, 20.3, 24.635], [3.285, 20.288, 19.874], [12.659, 8.394, 23.468], [12.654, 8.396, 21.026], [12.668, 10.558, 24.642], [12.653, 10.559, 19.867], [10.788, 11.639, 23.478], [10.786, 11.639, 21.035], [10.787, 13.806, 24.647], [10.792, 13.795, 19.863], [8.918, 14.889, 23.465], [8.92, 14.891, 21.017], [8.912, 17.051, 24.644], [8.916, 17.051, 19.85], [7.039, 18.126, 23.463], [7.04, 18.123, 21.017], [7.04, 20.298, 24.625], [7.044, 20.308, 19.896], [16.425, 8.394, 23.472], [16.429, 8.398, 21.029], [16.414, 10.559, 24.644], [16.413, 10.552, 19.85], [14.541, 11.635, 23.463], [14.541, 11.634, 21.014], [14.541, 13.8, 24.639], [14.549, 13.806, 19.866], [12.663, 14.877, 23.469], [12.664, 14.871, 21.027], [12.664, 17.052, 24.623], [12.657, 17.05, 19.904], [10.779, 18.141, 23.471], [10.772, 18.144, 21.028], [10.79, 20.3, 24.656], [10.788, 20.3, 19.85], [-4.331, 11.63, 16.423], [-3.93, 8.221, 16.407], [-1.166, 10.26, 16.415], [1.59, 12.318, 16.424], [-0.785, 6.836, 16.401], [1.984, 8.894, 16.427], [4.743, 10.955, 16.398], [-0.387, 3.421, 16.426], [2.382, 5.475, 16.426], [5.144, 7.529, 16.426], [7.901, 9.575, 16.42], [0.013, -0.005, 16.404], [2.772, 2.063, 16.416], [5.545, 4.107, 16.395], [8.305, 6.157, 16.425], [5.92, 0.691, 16.409], [8.693, 2.732, 16.415], [11.452, 4.797, 16.418], [11.862, 1.376, 16.412], [-3.132, 10.027, 14.847], [-2.744, 6.604, 14.842], [0.028, 8.654, 14.851], [2.783, 10.707, 14.851], [0.419, 5.234, 14.856], [3.183, 7.287, 14.862], [5.943, 9.339, 14.85], [0.815, 1.82, 14.854], [3.576, 3.872, 14.847], [6.344, 5.924, 14.852], [9.101, 7.974, 14.857], [-6.289, 11.388, 14.848], [3.968, 0.449, 14.846], [6.736, 2.5, 14.84], [9.498, 4.552, 14.851], [-0.369, 12.074, 14.856], [9.894, 1.135, 14.85], [12.656, 3.188, 14.851], [5.551, 12.762, 14.837], [-2.355, 11.858, 13.286], [-1.96, 8.439, 13.286], [0.799, 10.489, 13.288], [3.56, 12.539, 13.284], [1.199, 7.067, 13.294], [3.956, 9.118, 13.292], [6.724, 11.168, 13.284], [1.589, 3.65, 13.287], [4.354, 5.707, 13.292], [7.119, 7.755, 13.288], [-5.119, 9.802, 13.287], [1.982, 0.232, 13.287], [4.745, 2.284, 13.284], [7.513, 4.338, 13.286], [10.27, 6.386, 13.287], [7.909, 0.912, 13.284], [10.67, 2.968, 13.289], [-1.566, 5.017, 13.287], [13.83, 1.605, 13.284], [-4.342, 11.624, 10.127], [-3.948, 8.205, 10.127], [-1.184, 10.256, 10.127], [1.579, 12.308, 10.127], [-0.79, 6.838, 10.127], [1.974, 8.889, 10.127], [4.737, 10.94, 10.127], [-0.395, 3.419, 10.127], [2.369, 5.47, 10.127], [5.132, 7.521, 10.127], [7.895, 9.572, 10.127], [0.0, 0.0, 10.127], [2.763, 2.051, 10.127], [5.527, 4.102, 10.127], [8.29, 6.154, 10.127], [5.921, 0.684, 10.127], [8.685, 2.735, 10.127], [11.448, 4.786, 10.127], [11.843, 1.368, 10.127], [-3.158, 10.028, 8.561], [-2.763, 6.61, 8.561], [0.0, 8.661, 8.561], [2.763, 10.712, 8.561], [0.395, 5.242, 8.561], [3.158, 7.293, 8.561], [5.921, 9.345, 8.561], [0.79, 1.823, 8.561], [3.553, 3.875, 8.561], [6.316, 5.926, 8.561], [9.08, 7.977, 8.561], [-6.316, 11.396, 8.561], [3.948, 0.456, 8.561], [6.711, 2.507, 8.561], [9.474, 4.558, 8.561], [-0.395, 12.08, 8.561], [9.869, 1.14, 8.561], [12.632, 3.191, 8.561], [5.527, 12.763, 8.561], [-2.369, 11.852, 7.0], [-1.974, 8.433, 7.0], [0.79, 10.484, 7.0], [3.553, 12.535, 7.0], [1.184, 7.065, 7.0], [3.948, 9.117, 7.0], [6.711, 11.168, 7.0], [1.579, 3.647, 7.0], [4.342, 5.698, 7.0], [7.106, 7.749, 7.0], [-5.132, 9.8, 7.0], [1.974, 0.228, 7.0], [4.737, 2.279, 7.0], [7.5, 4.33, 7.0], [10.264, 6.382, 7.0], [7.895, 0.912, 7.0], [10.659, 2.963, 7.0], [-1.579, 5.014, 7.0], [13.817, 1.595, 7.0]]}, "structure_after_dft": {"cell_A": [[15.001, 0.0, 0.0], [-7.5, 12.991, 0.0], [0.0, 0.0, 31.656]], "symbols": ["Ga", "Ga", "Se", "Se", "Ga", "Ga", "Se", "Se", "Ga", "Ga", "Se", "Se", "Ga", "Ga", "Se", "Se", "Ga", "Ga", "Se", "Se", "Ga", "Ga", "Se", "Se", "Ga", "Ga", "Se", "Se", "Ga", "Ga", "Se", "Se", "Ga", "Ga", "Se", "Se", "Ga", "Ga", "Se", "Se", "Ga", "Ga", "Se", "Se", "Ga", "Ga", "Se", "Se", "Ga", "Ga", "Se", "Se", "Ga", "Ga", "Se", "Se", "Ga", "Ga", "Se", "Se", "Ga", "Ga", "Se", "Se", "Se", "Se", "Se", "Se", "Se", "Se", "Se", "Se", "Se", "Se", "Se", "Se", "Se", "Se", "Se", "Se", "Se", "Se", "Se", "Ti", "Ti", "Ti", "Ti", "Ti", "Ti", "Ti", "Ti", "Ti", "Ti", "Ti", "Ti", "Ti", "Ti", "Ti", "Ti", "Ti", "Ti", "Ti", "Se", "Se", "Se", "Se", "Se", "Se", "Se", "Se", "Se", "Se", "Se", "Se", "Se", "Se", "Se", "Se", "Se", "Se", "Se", "Se", "Se", "Se", "Se", "Se", "Se", "Se", "Se", "Se", "Se", "Se", "Se", "Se", "Se", "Se", "Se", "Se", "Se", "Se", "Ti", "Ti", "Ti", "Ti", "Ti", "Ti", "Ti", "Ti", "Ti", "Ti", "Ti", "Ti", "Ti", "Ti", "Ti", "Ti", "Ti", "Ti", "Ti", "Se", "Se", "Se", "Se", "Se", "Se", "Se", "Se", "Se", "Se", "Se", "Se", "Se", "Se", "Se", "Se", "Se", "Se", "Se"], "positions_A": [[5.162, 8.38, 23.457], [5.162, 8.374, 21.024], [5.163, 10.554, 24.604], [5.168, 10.549, 19.887], [3.282, 11.637, 23.453], [3.278, 11.637, 21.02], [3.287, 13.801, 24.618], [3.283, 13.801, 19.862], [1.414, 14.889, 23.458], [1.415, 14.89, 21.025], [1.412, 17.051, 24.621], [1.415, 17.054, 19.858], [-0.456, 18.139, 23.454], [-0.454, 18.142, 21.021], [-0.46, 20.3, 24.62], [-0.465, 20.301, 19.846], [8.91, 8.391, 23.45], [8.907, 8.391, 21.015], [8.914, 10.552, 24.621], [8.92, 10.56, 19.856], [7.045, 11.639, 23.456], [7.048, 11.64, 21.026], [7.04, 13.806, 24.611], [7.032, 13.81, 19.871], [5.159, 14.887, 23.457], [5.156, 14.888, 21.025], [5.166, 17.051, 24.621], [5.164, 17.048, 19.856], [3.29, 18.128, 23.459], [3.291, 18.125, 21.027], [3.285, 20.298, 24.611], [3.286, 20.288, 19.87], [12.66, 8.393, 23.456], [12.657, 8.394, 21.026], [12.666, 10.557, 24.618], [12.654, 10.558, 19.862], [10.787, 11.638, 23.462], [10.786, 11.638, 21.031], [10.787, 13.804, 24.621], [10.791, 13.794, 19.858], [8.917, 14.888, 23.452], [8.919, 14.889, 21.017], [8.913, 17.048, 24.62], [8.915, 17.048, 19.846], [7.04, 18.127, 23.453], [7.041, 18.123, 21.019], [7.04, 20.298, 24.604], [7.044, 20.305, 19.887], [16.423, 8.394, 23.458], [16.427, 8.396, 21.026], [16.412, 10.557, 24.62], [16.412, 10.552, 19.848], [14.54, 11.635, 23.45], [14.54, 11.634, 21.015], [14.541, 13.8, 24.614], [14.548, 13.805, 19.863], [12.663, 14.877, 23.456], [12.663, 14.872, 21.026], [12.663, 17.051, 24.601], [12.657, 17.05, 19.893], [10.78, 18.139, 23.456], [10.774, 18.141, 21.024], [10.789, 20.298, 24.627], [10.787, 20.298, 19.848], [-4.333, 11.625, 16.39], [-3.935, 8.215, 16.374], [-1.169, 10.254, 16.381], [1.588, 12.313, 16.392], [-0.787, 6.833, 16.365], [1.981, 8.887, 16.388], [4.74, 10.948, 16.365], [-0.389, 3.418, 16.392], [2.379, 5.473, 16.389], [5.141, 7.524, 16.39], [7.897, 9.57, 16.386], [0.011, -0.008, 16.374], [2.77, 2.06, 16.384], [5.541, 4.103, 16.362], [8.302, 6.152, 16.39], [5.92, 0.686, 16.378], [8.691, 2.728, 16.382], [11.45, 4.793, 16.383], [11.86, 1.372, 16.379], [-3.143, 10.035, 14.812], [-2.755, 6.613, 14.807], [0.013, 8.661, 14.812], [2.772, 10.715, 14.816], [0.409, 5.243, 14.818], [3.171, 7.297, 14.82], [5.932, 9.349, 14.814], [0.801, 1.827, 14.821], [3.566, 3.879, 14.813], [6.33, 5.932, 14.816], [9.091, 7.98, 14.822], [-6.302, 11.396, 14.814], [3.956, 0.459, 14.814], [6.724, 2.507, 14.808], [9.484, 4.56, 14.816], [-0.382, 12.083, 14.822], [9.884, 1.142, 14.817], [12.645, 3.198, 14.816], [5.54, 12.769, 14.806], [-2.359, 11.856, 13.254], [-1.965, 8.436, 13.249], [0.796, 10.486, 13.254], [3.558, 12.536, 13.251], [1.195, 7.063, 13.254], [3.952, 9.117, 13.255], [6.721, 11.166, 13.25], [1.586, 3.646, 13.254], [4.352, 5.702, 13.254], [7.115, 7.751, 13.254], [-5.123, 9.799, 13.254], [1.98, 0.228, 13.255], [4.742, 2.279, 13.25], [7.51, 4.332, 13.252], [10.266, 6.382, 13.253], [7.906, 0.908, 13.253], [10.667, 2.964, 13.256], [-1.57, 5.014, 13.252], [13.827, 1.601, 13.252], [-4.342, 11.624, 10.17], [-3.948, 8.205, 10.17], [-1.184, 10.256, 10.17], [1.579, 12.308, 10.17], [-0.79, 6.838, 10.17], [1.974, 8.889, 10.17], [4.737, 10.94, 10.17], [-0.395, 3.419, 10.17], [2.369, 5.47, 10.17], [5.132, 7.521, 10.17], [7.895, 9.572, 10.17], [0.0, 0.0, 10.17], [2.763, 2.051, 10.17], [5.527, 4.102, 10.17], [8.29, 6.154, 10.17], [5.921, 0.684, 10.17], [8.685, 2.735, 10.17], [11.448, 4.786, 10.17], [11.843, 1.368, 10.17], [-3.158, 10.028, 8.611], [-2.763, 6.61, 8.611], [0.0, 8.661, 8.611], [2.763, 10.712, 8.611], [0.395, 5.242, 8.611], [3.158, 7.293, 8.611], [5.921, 9.345, 8.611], [0.79, 1.823, 8.611], [3.553, 3.875, 8.611], [6.316, 5.926, 8.611], [9.08, 7.977, 8.611], [-6.316, 11.396, 8.611], [3.948, 0.456, 8.611], [6.711, 2.507, 8.611], [9.474, 4.558, 8.611], [-0.395, 12.08, 8.611], [9.869, 1.14, 8.611], [12.632, 3.191, 8.611], [5.527, 12.763, 8.611], [-2.369, 11.852, 7.042], [-1.974, 8.433, 7.042], [0.79, 10.484, 7.042], [3.553, 12.535, 7.042], [1.184, 7.065, 7.042], [3.948, 9.117, 7.042], [6.711, 11.168, 7.042], [1.579, 3.647, 7.042], [4.342, 5.698, 7.042], [7.106, 7.749, 7.042], [-5.132, 9.8, 7.042], [1.974, 0.228, 7.042], [4.737, 2.279, 7.042], [7.5, 4.33, 7.042], [10.264, 6.382, 7.042], [7.895, 0.912, 7.042], [10.659, 2.963, 7.042], [-1.579, 5.014, 7.042], [13.817, 1.595, 7.042]]}}], "run_times": ["starting structure from the learned potential PET-MAD, 2 runs (126 to 178 atoms): 38 to 89 s each on 16 vCPUs (AMD EPYC, Intel Xeon).", "r²SCAN+rVV10 relaxation in our DFT code, 2 runs (126 to 178 atoms): 644 to 1,688 s each on 60 vCPUs (AMD EPYC).", "r²SCAN+rVV10 single point in our DFT code, 2 runs (126 to 178 atoms): 177 to 236 s each on 60 vCPUs (AMD EPYC).", "r²SCAN+rVV10 single points on the whole and its two parts in our DFT code, 2 runs (126 to 178 atoms): 159 to 349 s each on 60 vCPUs (AMD EPYC)."]}